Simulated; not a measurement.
{"formula": "Y2TeO6", "space_group": "P2_12_12_1", "property": "dielectric response", "method": {"name": "r²SCAN perturbation theory, at 0 K", "program": "dft", "known_error": "In our tests against measurements, in r²SCAN, electronic permittivities of main-group and closed-shell compounds were typically 4% too high (65 crystals), and static ones under 20 were 4% off (85, mostly measured at room temperature)."}, "notes": ["The indices and the reflectance, at normal incidence, hold well below the gap and above the vibrations, and the polarisability is by Clausius and Mossotti's relation. A single permittivity is a mean over directions, and the single index and the reflectance follow from the mean electronic permittivity. The principal indices are listed lowest first, and the birefringence is their spread.", "Tensors have x along a and y in the plane of a and b, and a Born tensor is that of the atom at its site's listed position, with a row for each direction of the field. An element's sites are numbered in the structure's order.", "The listed frequencies are harmonic, at Γ and transverse, with each degenerate set given once. Stability away from Γ wasn't calculated.", "The static permittivity is for a cell that keeps its shape, so it leaves out any part from a piezoelectric strain.", "The values leave out spin–orbit coupling.", "The remaining notes are on the crystal's structure and ground state.", "The gap in r²SCAN is typically 20 to 30% too narrow, by our tests."], "caution": "The crystal's structure or ground state is in some doubt; see the notes after the results.", "values": {"static_permittivity": 12.2, "electronic_permittivity": 3.73, "ionic_permittivity": 8.5, "refractive_index": 1.93, "principal_refractive_indices": [1.923, 1.936, 1.936], "birefringence": 0.014, "reflectance_below_the_gap": 0.101, "electronic_polarisability_Å3_per_formula_unit": 13.5, "static_permittivity_tensor": [[12.3, 0, 0], [0, 12.3, 0], [0, 0, 12.0]], "electronic_permittivity_tensor": [[3.75, 0, 0], [0, 3.7, 0], [0, 0, 3.75]], "born_charges_e": [{"site": "Y1", "mean": 3.75, "tensor": [[3.67, 0.07, 0.06], [-0.02, 3.74, 0.09], [0.23, -0.01, 3.83]]}, {"site": "Y2", "mean": 4.01, "tensor": [[4.21, -0.07, -0.13], [0.08, 4.02, 0.15], [-0.28, 0.19, 3.8]]}, {"site": "Te", "mean": 4.99, "tensor": [[5.12, -0.09, -0.16], [-0.06, 4.88, -0.01], [-0.04, 0.19, 4.97]]}, {"site": "O1", "mean": -2.14, "tensor": [[-2.25, -0.04, 0.51], [-0.04, -2.59, -0.34], [0.54, -0.27, -1.59]]}, {"site": "O2", "mean": -2.13, "tensor": [[-2.04, 0.65, -0.4], [0.68, -1.9, 0.04], [-0.53, 0.08, -2.46]]}, {"site": "O3", "mean": -2.13, "tensor": [[-2.28, 0.55, -0.37], [0.54, -1.85, 0.36], [-0.21, 0.34, -2.26]]}, {"site": "O4", "mean": -2.01, "tensor": [[-1.77, -0.52, -0.33], [-0.61, -1.95, 0.08], [-0.37, 0.07, -2.31]]}, {"site": "O5", "mean": -2.18, "tensor": [[-2.42, -0.55, 0.12], [-0.56, -2.21, 0.1], [0.11, 0.2, -1.91]]}, {"site": "O6", "mean": -2.15, "tensor": [[-2.24, 0.12, -0.15], [0.21, -2.14, -0.22], [-0.1, -0.21, -2.08]]}], "infrared_active_frequencies_cm-1": [89, 99, 103, 124, 126, 134, 145, 148, 151, 159, 163, 166, 169, 173, 180, 188, 190, 192, 202, 210, 211, 216, 222, 223, 233, 239, 250, 254, 268, 273, 276, 277, 292, 305, 305, 317, 328, 330, 337, 340, 346, 350, 363, 384, 390, 410, 424, 432, 457, 462, 463, 476, 490, 507, 515, 518, 543, 554, 564, 574, 578, 592, 600, 603, 620, 622, 641, 644, 649, 657, 675, 691, 695, 715, 721, 732, 742, 759], "permittivity_that_each_adds": [0.0, 0.03, 0.0, 0.01, 0.02, 0.37, 0.08, 0.05, 0.01, 0.23, 0.0, 0.01, 0.11, 0.18, 0.26, 1.16, 0.05, 0.06, 0.23, 0.69, 0.13, 0.01, 0.09, 0.04, 0.02, 0.47, 0.0, 0.17, 0.27, 0.08, 0.01, 0.03, 0.01, 0.01, 0.0, 0.0, 0.12, 0.08, 0.0, 0.0, 0.12, 0.05, 0.17, 0.32, 0.24, 0.52, 0.2, 0.09, 0.28, 0.43, 0.03, 0.05, 0.02, 0.18, 0.08, 0.12, 0.03, 0.02, 0.01, 0.03, 0.01, 0.01, 0.0, 0.01, 0.0, 0.0, 0.09, 0.12, 0.0, 0.06, 0.02, 0.01, 0.07, 0.0, 0.0, 0.01, 0.0, 0.0], "other_optical_frequencies_cm-1": [86, 98, 114, 129, 146, 166, 179, 201, 218, 223, 259, 279, 312, 334, 341, 368, 421, 427, 494, 506, 530, 568, 622, 647, 658, 689, 736], "highest_polar_longitudinal_frequency_cm-1": 767}, "structure": {"cell": {"a": 5.264, "b": 9.074, "c": 9.944}, "sites": [["Y", "4a", 0.02, 0.1037, 0.4619], ["Y", "4a", 0.0381, 0.2173, 0.8649], ["Te", "4a", 0.0386, 0.4949, 0.352], ["O", "4a", 0.0858, 0.8452, 0.0289], ["O", "4a", 0.1676, 0.9482, 0.2985], ["O", "4a", 0.1824, 0.6402, 0.8214], ["O", "4a", 0.1874, 0.6402, 0.2386], ["O", "4a", 0.2321, 0.1139, 0.0701], ["O", "4a", 0.2428, 0.5853, 0.4944]], "relaxed_in": "r²SCAN", "starting_structure": "a measured one from the Crystallography Open Database"}, "ground_state": {"method": "r²SCAN", "program": "dft", "energy_above_hull_meV_per_atom": 0, "magnetic_order": "none"}, "notes_on_the_results": {"notes": ["Of the 8.50 that the ions add to the mean permittivity, 1.16 comes from the vibration at 188 cm⁻¹ (kinetic energy 43% Y, 42% O and 15% Te) and 0.69 from that at 210 cm⁻¹ (61% Y, 26% O and 13% Te). The lowest vibration that adds 0.1 or more is at 134 cm⁻¹ (63% Y, 26% O and 11% Te), and adds 0.37. The polar vibrations' mean frequency, weighted by what each adds and taken over inverse squares, is 235 cm⁻¹.", "The lowest optical vibration's kinetic energy is 38% Y, 36% Te and 27% O, and the highest one's 90% O.", "The remaining notes are on the crystal's structure and ground state.", "Learned potentials relaxed some other structures of this formula and put them higher, and DFT didn't calculate them, so one may still be lower."]}, "run_times": {"this_property": ["r²SCAN DFPT Γ-point phonons, permittivity and Born charges with their ground state (36 atoms, 24 k-points, further k-points of its own for the field's response): 4.6 min on 16 vCPUs (AMD EPYC)."]}}